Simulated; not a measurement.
{"formula": "CrCu3Au12", "space_group": "P4/mmm", "property": "plasma frequency and Fermi velocity", "method": {"name": "r²SCAN", "program": "The DFT code and BoltzTraP2 26.3.1", "known_error": "In our tests on 28 metals, its plasma frequencies missed the measured ones by 13% in the median and were mostly too high, most of all in the magnets Fe and FeSn, at 1.7 and 2.6 times the measured."}, "notes": ["BoltzTraP2 interpolated the bands from 3570 irreducible k-points. The sums over the Fermi surface are at 300 K, without spin–orbit coupling. The plasma frequency is Drude's, unscreened. All electrons are taken to have one mean free path λ, which isn't calculated. Correlations that make electrons heavier are left out.", "These are the figures of the magnetic order that is given, and can change much with that order.", "The remaining notes are on the crystal's structure and ground state.", "r²SCAN puts the magnetic metals Cr, Fe and Co too low in energy beside many of their compounds, so one that has been made can seem unstable, most of all where that element is among its competing phases.", "r²SCAN can give a metal moments that are too large, or that the real one lacks, and can choose the wrong order."], "caution": "The crystal's structure or ground state is in some doubt; see the notes after the results.", "values": {"plasma_frequency_eV": 6.42, "rms_fermi_velocity_1e5_m_per_s": 9.12, "resistivity_times_mean_free_path_1e-16_ohm_m2": 11.6, "spin_polarisation_of_current_percent": 10}, "structure": {"cell": {"a": 4.041, "c": 16.022}, "sites": [["Cr", "1a", 0, 0, 0], ["Cu", "1b", 0, 0, 0.5], ["Cu", "2g", 0, 0, 0.2533], ["Au", "1c", 0.5, 0.5, 0], ["Au", "1d", 0.5, 0.5, 0.5], ["Au", "2h", 0.5, 0.5, 0.2526], ["Au", "4i", 0, 0.5, 0.1286], ["Au", "4i", 0, 0.5, 0.3764]], "relaxed_in": "r²SCAN", "starting_structure": "a calculated one from the Alexandria database"}, "ground_state": {"method": "r²SCAN", "program": "dft", "energy_above_hull_meV_per_atom": 23, "magnetic_order": "ferromagnetic", "kind_of_order_is_decided_in_this_method": false}, "notes_on_the_results": {"notes": ["The resistivity times λ is 11.6 × 10⁻¹⁶ Ω m² in the ab plane and 11.4 along c, with a harmonic mean of 11.6.", "The mean plasma frequency is 4.76 eV for the majority spin and 4.31 eV for the minority spin, which add in squares. In these sums the two spins have 0.15 and 0.16 states per eV and atom, with root-mean-square velocities of 9.70 and 8.54 × 10⁵ m/s. With one relaxation time, the current's spin polarisation is 10%, in favour of the majority spin.", "The remaining notes are on the crystal's structure and ground state.", "The magnetic order is undecided, since the lowest states are too close to rank with confidence."]}, "run_times": {"this_property": ["r²SCAN single point with band energies, 33 runs (16 atoms, 1,152 k-points, spin-polarised): from 37 s (bands at 40 k-points) to 4.1 min (bands at 262 k-points) on 16 vCPUs, summing to 73 min.", "BoltzTraP2, band interpolation and Boltzmann transport, 5 runs (16 atoms, 22 bands): from 20 s (90 irreducible k-points) to 41 s (1,309 irreducible k-points) on 4 vCPUs (AMD EPYC), summing to 2.5 min.", "BoltzTraP2, band interpolation and Boltzmann transport (16 atoms, 22 bands, 3,570 irreducible k-points): 1.9 min on 32 vCPUs (AMD EPYC).", "Together these used 21 vCPU-hours."]}}